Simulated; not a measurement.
{"formula": "Al2TeSe4", "space_group": "I4/m", "property": "dielectric response", "method": {"name": "r²SCAN perturbation theory for the field, and r²SCAN+rVV10 finite displacements for the vibrations, at 0 K", "program": "dft", "known_error": "In our tests against measurements, in r²SCAN, electronic permittivities of main-group and closed-shell compounds were typically 4% too high (65 crystals), and static ones under 20 were 4% off (85, mostly measured at room temperature)."}, "notes": ["The indices and the reflectance, at normal incidence, hold well below the gap and above the vibrations, and the polarisability is by Clausius and Mossotti's relation. A single permittivity is a mean over directions, and the single index and the reflectance follow from the mean electronic permittivity. The principal indices are listed lowest first, and the birefringence is their spread.", "Tensors have x along a and y in the plane of a and b, and a Born tensor is that of the atom at its site's listed position, with a row for each direction of the field.", "The listed frequencies are harmonic, at Γ and transverse, with each degenerate set given once. Stability away from Γ wasn't calculated.", "The values leave out spin–orbit coupling.", "The remaining notes are on the crystal's structure and ground state.", "The gap in r²SCAN+rVV10 is typically 20 to 30% too narrow, by our tests.", "With spin–orbit coupling a gap in r²SCAN+rVV10 is usually too narrow, so it needn't be nearer the real one than the gap without."], "structure": {"cell": {"a": 7.548, "c": 6.352}, "sites": [["Al", "4d", 0, 0.5, 0.25], ["Te", "2a", 0, 0, 0], ["Se", "8h", 0.1731, 0.3332, 0]], "relaxed_in": "r²SCAN+rVV10", "starting_structure": "a calculated one, made by putting other elements into a structure from the Materials Project or the Crystallography Open Database and relaxing it with the learned potential PET-OMat"}, "values": {"static_permittivity": 16.3, "electronic_permittivity": 7.98, "ionic_permittivity": 8.37, "refractive_index": 2.83, "principal_refractive_indices": [2.387, 3.021, 3.021], "birefringence": 0.634, "reflectance_below_the_gap": 0.228, "electronic_polarisability_Å3_per_formula_unit": 30.2, "static_permittivity_tensor": [[20.6, 0, 0], [0, 20.6, 0], [0, 0, 7.86]], "electronic_permittivity_tensor": [[9.13, 0, 0], [0, 9.13, 0], [0, 0, 5.7]], "born_charges_e": [{"site": "Al", "mean": 2.66, "tensor": [[2.38, 1.31, 0], [-1.31, 2.38, 0], [0, 0, 3.21]]}, {"site": "Te", "mean": 3.16, "tensor": [[4.97, -0.88, 0], [0.88, 4.97, 0], [0, 0, -0.46]]}, {"site": "Se", "mean": -2.12, "tensor": [[-1.11, -0.3, 0], [0.57, -3.75, 0], [0, 0, -1.49]]}], "infrared_active_frequencies_cm-1": [94, 106, 127, 341, 346], "permittivity_that_each_adds": [2.78, 0.06, 3.82, 1.04, 0.66], "other_optical_frequencies_cm-1": [108, 128, 128, 177, 179, 214, 298, 418], "highest_polar_longitudinal_frequency_cm-1": 402}, "ground_state": {"method": "r²SCAN+rVV10", "program": "dft", "energy_above_hull_meV_per_atom": 0, "magnetic_order": "none"}, "notes_on_the_results": {"notes": ["Of the 8.37 that the ions add to the mean permittivity, 3.82 comes from the vibration at 127 cm⁻¹ (kinetic energy 76% Se and 21% Te), 2.78 from that at 94 cm⁻¹ (52% Te and 40% Se) and 1.04 from that at 341 cm⁻¹ (79% Al and 20% Se). The polar vibrations' mean frequency, weighted by what each adds and taken over inverse squares, is 121 cm⁻¹.", "The lowest optical vibration's kinetic energy is 52% Te and 40% Se, and the highest one's 87% Al and 13% Se.", "The structure's symmetry forbids piezoelectricity."]}, "run_times": {"this_property": ["r²SCAN+rVV10 finite-difference Γ-point phonons with their ground state (7 atoms, 96 k-points): 31 s on 16 vCPUs (AMD EPYC).", "r²SCAN DFPT permittivity and Born charges with their ground state (7 atoms, 96 k-points, further k-points of its own for the field's response): 19 s on 16 vCPUs (Intel Xeon).", "Together these used 13 vCPU-minutes."]}}